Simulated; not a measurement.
{"formula": "HfNb3Mn4", "space_group": "P4/mmm", "property": "Bader charges", "method": {"name": "r²SCAN, with Bader's analysis of the density", "program": "our DFT code", "known_error": "In our tests on over 100 crystals, our DFT code's and VASP's mean charges of an element differed by 0.01 e in the median, and by about 0.3 e at most, in perchlorates, where our DFT code's match a calculation with all the electrons."}, "notes": ["Sites are numbered by element in the order of the structure's list, and are given only where an element's atoms differ by 0.05 e or more.", "A Bader charge is not an oxidation state: in a salt it's usually smaller, and in an alloy it also counts how the atoms share the space.", "Our own script averages the atoms' charges, and gives any maximum of the density on a bond between two like atoms of a non-metal or metalloid to those atoms.", "Electrons between the atoms, as in an electride, count as an atom's unless the density has a maximum there.", "The values leave out spin–orbit coupling."], "values": {"mean_charges_e": {"Hf": 1.21, "Nb": 0.68, "Mn": -0.81}, "charges_of_unlike_sites_e": {"Nb1": 0.69, "Nb2": 0.63, "Nb3": 0.72}, "mean_basin_volumes_Å3": {"Hf": 13.2, "Nb": 14.6, "Mn": 14.7}}, "structure": {"cell": {"a": 4.34, "c": 6.148}, "sites": [["Hf", "1a", 0, 0, 0], ["Nb", "1b", 0, 0, 0.5], ["Nb", "1c", 0.5, 0.5, 0], ["Nb", "1d", 0.5, 0.5, 0.5], ["Mn", "4i", 0, 0.5, 0.2557]], "relaxed_in": "r²SCAN", "starting_structure": "a calculated one from the Alexandria database"}, "ground_state": {"method": "r²SCAN", "program": "our DFT code", "energy_above_hull_meV_per_atom": 107, "magnetic_order": "none"}, "run_times": {"this_property": ["Our DFT code, r²SCAN single point with Bader charges (8 atoms, 768 k-points): 37 s on 4 vCPUs (AMD EPYC)."]}}